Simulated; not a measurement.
{"formula": "Li4BeCl6", "space_group": "Cc", "property": "band gap", "method": {"name": "HSE06, without phonons or spin–orbit coupling, but for the values that name the coupling", "program": "dft"}, "structure": {"cell": {"a": 11.835, "b": 6.79, "c": 11.845, "beta": 110.3}, "sites": [["Li", "4a", 0, 0.075, 0], ["Li", "4a", 0.1399, 0.2842, 0.3445], ["Li", "4a", 0.3275, 0.3906, 0.6922], ["Li", "4a", 0.3494, 0.1067, 0.0019], ["Be", "4a", 0.0769, 0.2306, 0.7564], ["Cl", "4a", 0.1312, 0.4735, 0.6907], ["Cl", "4a", 0.1388, 0.015, 0.2026], ["Cl", "4a", 0.1438, 0.2463, 0.9374], ["Cl", "4a", 0.3284, 0.245, 0.5082], ["Cl", "4a", 0.3957, 0.2717, 0.1945], ["Cl", "4a", 0.4546, 0.2743, 0.8858]], "relaxed_in": "r²SCAN", "starting_structure": "a calculated one from the Alexandria database"}, "values": {"band_gap_eV": 7.3, "gap_type": "direct", "valence_top_at": "Γ", "conduction_bottom_at": "Γ", "least_direct_gap_eV": 7.3, "band_gap_with_spin_orbit_eV": 7.29}, "ground_state": {"method": "r²SCAN", "program": "dft", "energy_above_hull_meV_per_atom": 12, "band_gap_eV": 6.65, "magnetic_order": "none"}, "notes_on_the_results": {"notes": ["The gap with spin–orbit coupling is HSE06's, less the 0.01 eV that the coupling takes from the gap in r²SCAN on this structure."], "on_the_method": {"known_error": "In our tests on 19 halides to which it gave over 6 eV, HSE06 was 2 eV narrower than the measured gap on average."}}, "run_times": {"this_property": ["HSE06 single point with band energies (22 atoms, 15 k-points, bands at 5 k-points): 12 s on 16 vCPUs (AMD EPYC).", "r²SCAN+SOC single point with band energies (22 atoms, 24 k-points, with a search for the band edges over many further k-points): 84 s on 16 vCPUs (AMD EPYC).", "Together these used 26 vCPU-minutes.", "Of these, the runs added for a study of the band edges with spin–orbit coupling (methods run: r²SCAN+SOC) used 22 vCPU-minutes.", "A calculation may also rest on runs that weren't added for it."]}}